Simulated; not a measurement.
{"formula": "BaTiN2", "space_group": "P4/nmm", "property": "electronic permittivity and Born charges", "method": {"name": "HSE06 perturbation theory, with the ions held, on the structure from r²SCAN", "program": "dft", "known_error": "In our tests of HSE06 on 19 crystals without moments, the electronic permittivity was typically 2% from the measured one, and at worst 35% too low."}, "notes": ["The indices and the reflectance, at normal incidence, hold well below the gap and above the vibrations, and the polarisability is by Clausius and Mossotti's relation. A single permittivity is a mean over directions, and the single index and the reflectance follow from the mean electronic permittivity. The principal indices are listed lowest first, and the birefringence is their spread.", "Tensors have x along a and y in the plane of a and b, and a Born tensor is that of the atom at its site's listed position, with a row for each direction of the field. An element's sites are numbered in the structure's order.", "The structure's stability wasn't tested in HSE06."], "caution": "Some of these results are doubtful; see the notes after them.", "structure": {"origin_choice": 2, "cell": {"a": 3.985, "c": 8.04}, "sites": [["Ba", "2c", 0.25, 0.25, 0.3309], ["Ti", "2c", 0.25, 0.25, 0.9207], ["N", "2a", 0.75, 0.25, 0], ["N", "2c", 0.25, 0.25, 0.6953]], "relaxed_in": "r²SCAN", "starting_structure": "a calculated one, made by putting other elements into a structure from the Materials Project or the Crystallography Open Database and relaxing it with the learned potential PET-OMat"}, "values": {"electronic_permittivity": 6.72, "refractive_index": 2.59, "principal_refractive_indices": [2.495, 2.639, 2.639], "birefringence": 0.144, "reflectance_below_the_gap": 0.196, "electronic_polarisability_Å3_per_formula_unit": 10.0, "electronic_permittivity_tensor": [[6.96, 0, 0], [0, 6.96, 0], [0, 0, 6.23]], "born_charges_e": [{"site": "Ba", "mean": 2.87, "tensor": [[2.82, 0, 0], [0, 2.82, 0], [0, 0, 2.98]]}, {"site": "Ti", "mean": 4.08, "tensor": [[4.64, 0, 0], [0, 4.64, 0], [0, 0, 2.94]]}, {"site": "N1", "mean": -3.8, "tensor": [[-4.93, 0, 0], [0, -4.93, 0], [0, 0, -1.52]]}, {"site": "N2", "mean": -3.15, "tensor": [[-2.53, 0, 0], [0, -2.53, 0], [0, 0, -4.4]]}]}, "ground_state": {"method": "r²SCAN", "program": "dft", "energy_above_hull_meV_per_atom": 0, "magnetic_order": "none"}, "notes_on_the_results": {"notes": ["Where the gap without exact exchange is narrow or closed, as it is here, HSE06's electronic permittivity can be far off.", "The remaining notes are on the crystal's structure and ground state.", "At its size, the gap in r²SCAN is typically 20 to 40% too narrow, by our tests, and can be under half the real one."]}, "run_times": {"this_property": ["HSE06 single point (8 atoms, 64 k-points): 14 s on 16 vCPUs (Intel Xeon).", "HSE06 DFPT permittivity and Born charges with their ground state (8 atoms, 64 k-points, 64-point k-mesh for the field's response in a reduced basis, 1,080-point k-mesh for the sum of the electric susceptibility, 3×3×3 k-mesh for the exact exchange in that response): 14 min on 32 vCPUs (Intel Xeon).", "Together these used 7.8 vCPU-hours."]}}